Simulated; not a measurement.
{"formula": "CuGa2O(SeO3)3", "space_group": "Pmna", "property": "lattice thermal conductivity", "of": {"temperature_K": 300}, "method": {"name": "harmonic phonons by finite displacements in r²SCAN", "program": "Our DFT code for the forces and phonopy 4.13 for the interpolation, with our own scripts for the force constants and sums", "known_error": "In our tests of r²SCAN, 11 of 136 crystals with a measured structure had an imaginary mode, and in 7 crystals whose lowest mode was at 20i to 73i cm⁻¹, VASP's lay within 9 cm⁻¹ of it."}, "notes": ["Wavevectors q are in the reciprocal axes of the conventional cell.", "The remaining notes are on the crystal's structure and ground state.", "r²SCAN binds monovalent Cu in oxides too weakly against divalent Cu and the metal, by about 0.1 eV for each Cu atom in our test against measurement. So it makes Cu₂O unstable against CuO and Cu, though the real one is stable.", "r²SCAN can choose the wrong magnetic order, or give one to a crystal that really has none."], "caution": "The crystal's structure or ground state is in some doubt; see the notes after the results.", "values": {"conductivity_W_per_m_K": null}, "structure": {"cell": {"a": 6.625, "b": 9.745, "c": 13.099}, "sites": [["Cu", "4g", 0.25, 0.1643, 0.25], ["Ga", "4g", 0.25, 0.7204, 0.25], ["Ga", "4h", 0, 0.492, 0.6236], ["Se", "4h", 0, 0.0517, 0.8798], ["Se", "4h", 0, 0.1952, 0.4682], ["Se", "4h", 0, 0.4254, 0.1337], ["O", "4h", 0, 0.0504, 0.2283], ["O", "4h", 0, 0.3716, 0.2597], ["O", "4h", 0, 0.3318, 0.7025], ["O", "4h", 0, 0.3758, 0.4841], ["O", "8i", 0.1976, 0.4618, 0.8676], ["O", "8i", 0.2009, 0.1551, 0.8583], ["O", "8i", 0.2068, 0.1769, 0.3935]], "relaxed_in": "r²SCAN", "starting_structure": "a measured one from the Crystallography Open Database"}, "ground_state": {"method": "r²SCAN", "program": "our DFT code", "energy_above_hull_meV_per_atom": 11, "magnetic_order": "antiferromagnetic", "kind_of_order_is_decided_in_this_method": false}, "notes_on_the_results": {"notes": ["No conductivity was calculated, since the Boltzmann equation needs every phonon to be real.", "There are imaginary modes at 3 of the 8 wavevectors that were calculated. The lowest calculated mode is 41i cm⁻¹ at q = (0, 1/2, 0). It has 36% of its kinetic energy on Ga, 27% on Cu, 21% on O and 16% on Se. So the crystal would distort at 0 K, unless zero-point motion prevents it. Heat can make such a structure stable, which harmonic phonons can't show.", "The remaining notes are on the crystal's structure and ground state.", "The crystal's relaxation moved far from the starting structure.", "The magnetic order is undecided, since the lowest states are too close to rank with confidence.", "Without a U, the gap in r²SCAN of a compound with moments on an open d shell can be several times too narrow."]}, "run_times": {"this_property": ["Our DFT code, r²SCAN single point, 240 runs (spin-polarised): from 3.0 min (64 atoms, 96 k-points) to 24 min (128 atoms, 48 k-points) on 16 vCPUs, summing to 40 h.", "Our DFT code, PBEsol+U single point, 3 runs (64 atoms, spin-polarised): from 19 s (12 k-points) to 69 s (48 k-points) on 16 vCPUs, summing to 1.9 min.", "Our DFT code, PBEsol+U search for the lowest filling of the orbitals (64 atoms, 4 k-points, spin-polarised, light settings): 59 s on 16 vCPUs (AMD EPYC).", "Our DFT code, PBEsol+U relaxation (64 atoms, 12 k-points, spin-polarised, 9 steps): 74 s on 16 vCPUs (AMD EPYC).", "Our DFT code, PBEsol+U single point with band energies, 2 runs (64 atoms, 48 k-points, spin-polarised): 61 s (bands at 8 k-points) and 1.9 min (bands at 37 k-points) on 16 vCPUs (AMD EPYC).", "Our DFT code, PBEsol+U DFPT permittivity and Born charges with their ground state (64 atoms, 16 k-points, further k-points of its own for the field's response, spin-polarised): 3.4 min on 16 vCPUs (AMD EPYC).", "phonopy, phonon spectrum and thermal properties from given force constants (64 atoms): 23 s on 4 vCPUs (AMD EPYC).", "phonopy, phonon density of states from given force constants (64 atoms): 5 s on 4 vCPUs (AMD EPYC).", "Together these used 645 vCPU-hours."]}}